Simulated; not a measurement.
{"formula": "BaTm2Se4", "space_group": "Pnma", "property": "Bader charges", "method": {"name": "r²SCAN+rVV10, with Bader's analysis of the density", "program": "our DFT code", "known_error": "In our tests on ten compounds of lanthanides with 4f in the core, our DFT code's charge on the lanthanide was 0.03 to 0.08 e higher than VASP's, and no other element's differed by more."}, "notes": ["A Bader charge is not an oxidation state: in a salt it's usually smaller, and in an alloy it also counts how the atoms share the space.", "Our own script averages the atoms' charges, and gives any maximum of the density on a bond between two like atoms of a non-metal or metalloid to those atoms.", "The remaining notes are on the crystal's structure and ground state.", "Tm is calculated as trivalent, with its 4f electrons held in the core, so their moment and levels are left out. Its PAW file is pslibrary's, regenerated with an added f projector that was set by agreement with VASP.", "Tm's empty 4f level may really lie below the conduction band, and narrow the gap.", "The gap in r²SCAN+rVV10 is typically 20 to 30% too narrow, by our tests."], "structure": {"cell": {"a": 12.638, "b": 4.119, "c": 14.912}, "sites": [["Ba", "4c", 0.2402, 0.25, 0.1654], ["Tm", "4c", 0.0628, 0.25, 0.3914], ["Tm", "4c", 0.0795, 0.25, 0.9007], ["Se", "4c", 0.0854, 0.25, 0.5763], ["Se", "4c", 0.2942, 0.25, 0.841], ["Se", "4c", 0.3755, 0.25, 0.525], ["Se", "4c", 0.4752, 0.25, 0.2833]], "relaxed_in": "r²SCAN+rVV10", "starting_structure": "a measured one from the Crystallography Open Database"}, "values": {"mean_charges_e": {"Ba": 1.45, "Tm": 1.92, "Se": -1.32}, "mean_basin_volumes_Å3": {"Ba": 26.4, "Tm": 15.2, "Se": 34.3}}, "ground_state": {"method": "r²SCAN+rVV10", "program": "our DFT code", "energy_above_hull_meV_per_atom": 0, "magnetic_order_without_4f_moments": "none"}, "run_times": {"this_property": ["Our DFT code, r²SCAN+rVV10 single point with Bader charges (28 atoms, 60 k-points): 53 s on 16 vCPUs (AMD EPYC)."]}}